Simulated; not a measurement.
{"formula": "Ba8Rh3Au", "space_group": "R-3m", "property": "Bader charges", "method": {"name": "r²SCAN+rVV10, with Bader's analysis of the density", "program": "our DFT code", "known_error": "In our tests on over 100 crystals, our DFT code's and VASP's mean charges of an element differed by 0.01 e in the median, and by about 0.3 e at most, in perchlorates, where our DFT code's match a calculation with all the electrons."}, "notes": ["A Bader charge is not an oxidation state: in a salt it's usually smaller, and in an alloy it also counts how the atoms share the space.", "Our own script averages the atoms' charges, and gives any maximum of the density on a bond between two like atoms of a non-metal or metalloid to those atoms.", "The values leave out spin–orbit coupling."], "caution": "Some of these results are doubtful; see the notes after them.", "values": {"mean_charges_e": null}, "structure": {"cell": {"a": 9.104, "c": 21.238}, "sites": [["Ba", "6c", 0, 0, 0.2442], ["Ba", "18h", 0.1571, 0.8429, 0.0903], ["Rh", "9d", 0.5, 0, 0.5], ["Au", "3b", 0, 0, 0.5]], "relaxed_in": "r²SCAN+rVV10", "starting_structure": "a calculated one from the Alexandria database"}, "ground_state": {"method": "r²SCAN+rVV10", "program": "our DFT code", "energy_above_hull_meV_per_atom": 23, "magnetic_order": "none"}, "notes_on_the_results": {"notes": ["A run for this analysis departs from the ground state's: a moment differs by 0.28 μB. So one of the two isn't converged, or they are in different states. For that reason its figures, which follow, don't count as the crystal's values.", "Bader charges, in e, as each element's mean: Ba +0.85, Rh −1.75 and Au −1.41.", "The density has maxima away from the nuclei, whose 0.14 electrons per formula unit belong to no atom.", "The atoms' regions have mean volumes, in Å³, of: Ba 42.0, Rh 40.8 and Au 45.9.", "The remaining notes are on the crystal's structure and ground state.", "No moments are counted, by the atomic spheres and the net moment, but the run that gives the ground state's energy is spin-polarised, which the real crystal may not be. Its spin density's absolute value adds up to 0.08 μB per atom. Other results here may be for a state without spin."]}, "run_times": {"this_property": ["Our DFT code, r²SCAN+rVV10 single point with Bader charges (12 atoms, 6×6×6 k-mesh, spin-polarised): 92 s on 16 vCPUs (AMD EPYC)."]}}